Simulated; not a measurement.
{"formula": "LaAg7Ga5", "space_group": "Imm2", "property": "plasma frequency and Fermi velocity", "method": {"name": "r²SCAN", "program": "The DFT code and BoltzTraP2 26.3.1", "known_error": "In our tests on 28 metals, its plasma frequencies missed the measured ones by 13% in the median and were mostly too high, most of all in the magnets Fe and FeSn, at 1.7 and 2.6 times the measured."}, "notes": ["BoltzTraP2 interpolated the bands from 1220 irreducible k-points. The sums over the Fermi surface are at 300 K, without spin–orbit coupling. The plasma frequency is Drude's, unscreened. All electrons are taken to have one mean free path λ, which isn't calculated. Correlations that make electrons heavier are left out."], "structure": {"cell": {"a": 5.3, "b": 9.469, "c": 9.357}, "sites": [["La", "2a", 0, 0, 0], ["Ag", "2a", 0, 0, 0.3434], ["Ag", "2a", 0, 0, 0.644], ["Ag", "2b", 0, 0.5, 0.2772], ["Ag", "4d", 0, 0.283, 0.4992], ["Ag", "4d", 0, 0.3515, 0.9936], ["Ga", "2b", 0, 0.5, 0.7171], ["Ga", "8e", 0.2485, 0.2535, 0.2478]], "relaxed_in": "r²SCAN", "starting_structure": "a calculated one from the Alexandria database"}, "values": {"plasma_frequency_eV": 3.99, "rms_fermi_velocity_1e5_m_per_s": 6.02, "resistivity_times_mean_free_path_1e-16_ohm_m2": 20.7, "lowest_plasma_frequency_eV": 3.73, "highest_plasma_frequency_eV": 4.39, "resistivity_times_mean_free_path_along_best_axis_1e-16_ohm_m2": 18.3, "resistivity_times_mean_free_path_along_worst_axis_1e-16_ohm_m2": 23.0}, "ground_state": {"method": "r²SCAN", "program": "dft", "energy_above_hull_meV_per_atom": 66, "magnetic_order": "none"}, "notes_on_the_results": {"notes": ["The plasma frequency is 4.39 eV along a, 3.82 along c and 3.73 along b, with a root mean square of 3.99. On their own k-mesh, these sums have 0.30 states per eV and atom at the Fermi level.", "The resistivity times λ is 18.3 × 10⁻¹⁶ Ω m² along a, 21.3 along c and 23.0 along b, with a harmonic mean of 20.7."]}, "run_times": {"this_property": ["r²SCAN single point with band energies, 8 runs (13 atoms, 180 k-points): from 24 s (bands at 59 k-points) to 2.9 min (bands at 610 k-points) on 16 vCPUs, summing to 9.5 min.", "BoltzTraP2, band interpolation and Boltzmann transport, 4 runs (13 atoms): from 5 s (5 bands, 59 irreducible k-points) to 17 s (5 bands, 1,220 irreducible k-points) on 4 vCPUs (AMD EPYC), summing to 40 s.", "Together these used 2.6 vCPU-hours."]}}